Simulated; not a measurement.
{"formula": "Bi4Po3Se3", "space_group": "Cm", "property": "relaxed structure and formation energy", "method": {"name": "r²SCAN+rVV10", "program": "dft", "known_error": "On layered crystals in our tests, it missed measured formation enthalpies by 0.08 eV per atom and volumes by 1.9% on average."}, "notes": ["A learned potential took the relaxation's first steps, and DFT finished it. No distortion of lower symmetry was looked for, except any that an order of spins or orbitals brings, so the crystal may be unstable against one.", "The hull is built from a list of measured and predicted phases of these elements, in the same method. Most of those were relaxed by a learned potential and then loosely by DFT, which in a few left the potential's cell as it was.", "Without spin–orbit coupling, which lowers free atoms of Tl, Pb, Bi and Po, the cohesive energy is too high.", "The density takes Po's mass number as 209.", "A label such as Bi1 counts that element's sites, in the structure's order.", "Nearly all the compounds of Po from which the hull is built are copies of like elements' compounds, so a missing competing phase is likelier than usual.", "Polonium has no stable isotope, so this crystal is radioactive.", "Without spin–orbit coupling, the gap in r²SCAN+rVV10 of a compound of Pb, Bi or Po can be far wider than the real one, as it is in PbTe and Bi₂Te₃.", "With spin–orbit coupling a gap in r²SCAN+rVV10 is usually too narrow, so it needn't be nearer the real one than the gap without."], "caution": "Some of these results are doubtful; see the notes after them.", "values": {"formation_energy_eV_per_atom": -0.315, "energy_above_hull_meV_per_atom": null, "cohesive_energy_eV_per_atom": 2.88, "band_gap_eV": 0.23, "gap_is_direct": true, "least_direct_gap_eV": 0.23, "density_g_per_cm3": 8.58, "volume_Å3_per_atom": 32.9, "magnetic_order": "none", "formation_energy_with_spin_orbit_eV_per_atom": -0.222, "band_gap_with_spin_orbit_eV": 0.0, "states_at_fermi_level_with_spin_orbit_per_eV_per_atom": null, "dimensions_of_bonding": 2, "is_polar": true, "nearest_neighbours_Å": {"Bi–Se": 2.85, "Bi–Po": 3.11}, "neighbours": {"Bi1": "3 Se (2 at 3.08 and 1 at 3.10 Å) and 3 Po at 3.11 Å", "Bi2": "4 Se (1 at 2.85, 2 at 3.08 and 1 at 3.12 Å) and 2 Po at 3.11 Å", "Bi3": "3 Po at 3.11 Å and 3 Se (1 at 3.12 and 2 at 3.15 Å)", "Bi4": "5 Se (2 at 2.90, 1 at 3.06 and 2 at 3.08 Å) and 1 Po at 3.15 Å", "Po1, Po2 and Po3": "3 Bi at 3.11 to 3.15 Å", "Se1": "6 Bi at 3.08 to 3.15 Å [SeBi₆ octahedron]", "Se2": "3 Bi (1 at 2.85 and 2 at 2.90 Å) [SeBi₃ trigonal pyramid]", "Se3": "6 Bi (1 at 3.06, 4 at 3.08 and 1 at 3.12 Å) [SeBi₆ octahedron, angles 87 to 93°]"}, "shortest_distances_of_other_pairs_Å": {"Po–Po": 3.78}, "lowest_mixture_of_other_formulas": null, "energy_above_that_mixture_meV_per_atom": null}, "structure": {"cell": {"a": 20.601, "b": 4.313, "c": 7.461, "beta": 97.02}, "sites": [["Bi", "2a", 0, 0, 0], ["Bi", "2a", 0.1791, 0, 0.3868], ["Bi", "2a", 0.4963, 0, 0.4993], ["Bi", "2a", 0.6779, 0, 0.8993], ["Po", "2a", 0.4077, 0, 0.8077], ["Po", "2a", 0.7691, 0, 0.59], ["Po", "2a", 0.9066, 0, 0.2978], ["Se", "2a", 0.0907, 0, 0.6976], ["Se", "2a", 0.2523, 0, 0.0859], ["Se", "2a", 0.5884, 0, 0.1975]], "relaxed_in": "r²SCAN+rVV10", "before_relaxation": {"source": "a guess, made by putting other elements into another crystal's structure, with its cell estimated from like compounds, by learned potentials and a fit to DFT's volumes", "space_group": "Cm", "cell": {"a": 21.367, "b": 4.35, "c": 7.528, "beta": 96.79}, "sites": [["Bi", "2a", 0, 0, 0], ["Bi", "2a", 0.1737, 0, 0.3852], ["Bi", "2a", 0.4988, 0, 0.5008], ["Bi", "2a", 0.6733, 0, 0.8975], ["Po", "2a", 0.4117, 0, 0.8071], ["Po", "2a", 0.7605, 0, 0.5868], ["Po", "2a", 0.9124, 0, 0.3021], ["Se", "2a", 0.0887, 0, 0.6958], ["Se", "2a", 0.244, 0, 0.0833], ["Se", "2a", 0.5853, 0, 0.1967]]}}, "notes_on_the_results": {"notes": ["The values with spin–orbit coupling rest on a further run, with no atom moved. All the others leave it out. In our tests on four compounds of Pb, formation energies lay 0.12 eV per atom below measured enthalpies on average without the coupling, and 0.03 below with it. Its states at the Fermi level have no value with spin–orbit coupling, since the mesh of k-points doesn't resolve so few.", "With a gap as narrow as this crystal's, r²SCAN+rVV10 can put the wrong valley lowest, as it does in Ge.", "Through their 3 Se, Bi1 and Bi3 each share edges with 3 Bi, and corners with 9 Bi (Bi–Se–Bi 86 to 180°). Through its 4 Se, Bi2 shares edges with 5 Bi, and corners with 7 Bi (Bi–Se–Bi 89 to 179°). Through its 5 Se, Bi4 shares edges with 7 Bi, and corners with 5 Bi (Bi–Se–Bi 90 to 180°). That count leaves out Po.", "The strongest bonds, judged by their lengths, form layers, and the shortest contact between those is Po–Po at 3.78 Å.", "The formation energy is relative to rhombohedral Bi, simple cubic Po and trigonal Se.", "Another structure of this formula, one built by analogy with a form of Bi₄Te₃Se₃, in space group R3m, lies 2 meV per atom above the crystal, which counts as a tie, and has nearly the same volume.", "The relaxed crystal is itself among the listed phases, one built by analogy with a form of Bi₄Te₃Se₃.", "No moments survive from a start with parallel spins.", "The band gap is direct, at Γ.", "With spin–orbit coupling it has no gap, as the valence and conduction bands overlap by at least 0.07 eV."]}, "run_times": {"relaxation_and_ground_state": ["The learned potential PET-MAD, first guess at the structure, which DFT may not use (10 atoms): 9 s on 4 vCPUs (AMD EPYC).", "r²SCAN+rVV10 single point, 4 runs (10 atoms, 36 k-points): from 26 s (light settings) to 2.7 min (spin-polarised) on 4 vCPUs (Intel Xeon), summing to 5.2 min.", "r²SCAN+rVV10 relaxation, 2 runs (10 atoms): 1.8 min (135 k-points, 4 steps) and 5.1 min (60 k-points, 15 steps) on 16 vCPUs (Intel Xeon).", "r²SCAN+rVV10 single point with band energies, 3 runs (10 atoms, 80 k-points): from 36 s (bands at 30 k-points) to 85 s (bands at 130 k-points) on 16 vCPUs (Intel Xeon), summing to 2.8 min.", "r²SCAN+rVV10+SOC single point with band energies (10 atoms, 36 k-points, bands at 10 k-points): 3.0 min on 16 vCPUs (Intel Xeon).", "r²SCAN+rVV10+SOC single point with density of states (10 atoms, 64 k-points, 512-point k-mesh for the density of states): 6.8 min on 16 vCPUs (Intel Xeon).", "Together these used 5.6 vCPU-hours."]}}